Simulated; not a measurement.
{"formula": "Na3PaU2S6", "space_group": "C2/m", "property": "magnetic ground state among collinear orders", "method": {"name": "r²SCAN", "program": "dft", "known_error": "On compounds of Ce, Yb and the actinides in our tests, it told rightly whether a magnet has a net moment or is an antiferromagnet in 29 of 41, and gave moments to 30 of 43 that have no magnetic order. Its competing phases and elements may have used any of our builds. Put on one zero, their energies agreed within 0.13 meV per atom in nine of ten, but about one magnetic run in fifty ended in another state."}, "notes": ["The moments are spins alone, and a site's is that within a sphere whose radius is about 0.4 of its atom's shortest bond.", "The values with spin–orbit coupling rest on a further run, with no atom moved and the spins started along c. All the others leave it out. A small change in an actinide's spin doesn't show that the coupling matters little.", "Few compounds of Pa have been made, so a missing competing phase is likelier than usual.", "A partly filled 5f shell has several states in r²SCAN, and a calculation can end in one that is up to 0.1 eV per atom above the lowest, with another gap and another ranking of the magnetic orders.", "The moments on protactinium and uranium are the spins alone, without the orbital moment, which opposes the spin and is usually as large or larger. The real moments on protactinium and uranium, and their order, may be quite different, or they may vanish.", "r²SCAN puts the filled 5f levels of protactinium and uranium too high and the empty ones too low, which can close a gap.", "r²SCAN can give a metal moments that are too large, or that the real one lacks, and can choose the wrong order."], "caution": "Some of these results are doubtful; see the notes after them.", "structure": {"cell": {"a": 6.862, "b": 11.884, "c": 7.18, "beta": 108.59}, "sites": [["Na", "2a", 0, 0, 0], ["Na", "4g", 0, 0.3323, 0], ["Pa", "2d", 0, 0.5, 0.5], ["U", "4h", 0, 0.1667, 0.5], ["S", "4i", 0.2512, 0, 0.7369], ["S", "8j", 0.2431, 0.3361, 0.7375]], "relaxed_in": "r²SCAN", "starting_structure": "a calculated one from the Alexandria database"}, "values": {"magnetic_order": "antiferromagnetic", "kind_of_order_is_decided_in_this_method": true, "net_moment_μB_per_formula_unit": 0.0, "site_moments_μB": {"Pa": [1.09, -1.09], "U": [2.51, -2.51]}, "with_spin_orbit": {"sizes_of_spin_moments_μB": {"Pa": 1.01, "U": 2.38}}, "without_it_on_the_same_k_points": {"sizes_of_spin_moments_μB": {"Pa": 1.09, "U": 2.51}}, "list_of_orders": [{"order": "the ground state's order (spins opposed in none of the Pa–U pairs at 3.96 Å, none of the U–U pairs at 3.96 Å and all of the Pa–U pairs at 7.18 Å)", "energy_meV_per_magnetic_atom": -5.9}, {"order": "parallel spins", "energy_meV_per_magnetic_atom": 0}, {"order": "spins opposed in 1/3 of the Pa–U pairs at 3.96 Å, 1/3 of the U–U pairs at 3.96 Å and all of the Pa–U pairs at 7.18 Å", "energy_meV_per_magnetic_atom": 51}]}, "ground_state": {"method": "r²SCAN", "program": "dft", "energy_above_hull_meV_per_atom": 15}, "notes_on_the_results": {"notes": ["By their coarse meshes of k-points, the list's energies can be several meV off.", "Spins are parallel out to 6.86 Å, and opposed in all of the Pa–U pairs at 7.18 Å and in all of the Pa–Pa pairs at 7.18 Å. The spins form alternating (001) layers, 6.8 Å apart.", "This is the lowest state found from 15 collinear starts. The list's distances and energies, per Pa or U atom, are from rougher runs with fewer k-points, on the structure relaxed from parallel spins. With the full k-points, and relaxed only where that promised a gain, this state lies 6.2 meV per Pa or U atom below parallel spins. Relaxing this order promised next to no gain, so its structure is the one to which the parallel start relaxed. The list leaves out further states, from +63 up."]}}